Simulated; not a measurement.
{"fragment": "CF", "formula": "CF", "face": "Rh(111)", "about": "Part of a network of reactions for the thermal atomic layer deposition of Rh on itself. The slab was cut from the crystal at rev-vdW-DF2's lattice (a = 3.811 Å), and is 6.6 Å thick, with its lowest 50% of atoms held. In rev-vdW-DF2's tests of this slab with Cl, CO and an adatom, a finer k-mesh than the energies' moved an energy of adsorption by up to 0.01 eV (0.6%), a wider cell (where the site was the same) by 0.04 eV (2.1%), and more held layers by 0.06 eV (3.0%), where the percentages are of those energies' mean size. The clean slab has no moment in rev-vdW-DF2, but r²SCAN+rVV10 has a magnetic state that is 3 meV an atom lower, which isn't used.", "method": "Plane-wave PAW DFT. rev-vdW-DF2 made the structures and vibrations, from starts that learned potentials proposed, and r²SCAN+rVV10, optB88-vdW and RPBE are single points on those structures. optB88-vdW is close kin to rev-vdW-DF2, so their agreement shows little, and RPBE has no dispersion, so it binds large fragments too weakly. A star marks what is adsorbed. Each fragment is alone in its cell on a clean face, where a film that grows is crowded and rough. Energies are electronic, with no zero-point energy unless they say so. The slab is Rh64, with its lowest 32 atoms held, in a cell of 1.01 nm² by 22.5 Å, with a dipole correction. Its k-mesh is 2×2 shifted for structures and 3×3 shifted for energies, which are extrapolated from a Gaussian smearing of 0.2 eV. Each energy had a search for lower electronic states. rev-vdW-DF2's also tested for a magnet, and the other methods have spin only where it found one. Free molecules and solids were relaxed in rev-vdW-DF2 too, in cells and meshes of their own, and each method has one cutoff for them and the slab. Atoms count as bonded within 1.22 times the sum of their covalent radii plus 0.1 Å, and hollows of different stacking aren't told apart. Wavenumbers are with the slab held still, so by the reduced mass the stretch of a bond to one of its atoms is too low, by up to about half where that atom is much the lighter.", "search": "The learned potential PET-MAD relaxed 40 starts, which were made by docking it at random sites. It then tried 16 changes to the lowest. Another learned potential relaxed 48 more starts. DFT relaxed 2 of the proposed structures.", "known_errors": ["Against 9 binding energies of H, O and small molecules on Ru, Rh and Ir, derived from measurements, the mean absolute error was 0.33 eV (29% of the mean size) in rev-vdW-DF2, 0.49 (43%) in r²SCAN+rVV10, 0.33 (29%) in optB88-vdW and 0.29 (25%) in RPBE. In rev-vdW-DF2, all of them were too strong. RPBE's error is mostly that of NH₃ and two alkanes, which it binds too weakly or not at all. In rev-vdW-DF2, 7 differences between them of over 0.2 eV (0.61 on average) were 25% off, and 100% had the right sign. So rev-vdW-DF2 missed our pass mark (0.2 eV and 25%, with differences under 50% off and 85% right in sign). Trends between faces are barely tested. No measured case had a halogen, a precursor or a large ligand, or was on Mo or a compound.", "A random 75 early fragments were searched again, about three times as hard and from another seed. In rev-vdW-DF2 that found a state over 0.1 eV lower (3% of a mean formation energy) in 6 of them, by at most 0.8 eV. The larger ones among them had had about 50 to 65 starts on PET-MAD, where later ones have 112."], "formation_energy_eV": {"reaction": "CH4(g) + HF(g) → CF* + 2.5 H2(g)", "rev-vdW-DF2": 1.08, "r²SCAN+rVV10": 1.11, "optB88-vdW": 1.11, "RPBE": 1.61, "range": "0.53 eV, 43% of their mean size (0.03 eV without RPBE)", "signs": "agree"}, "in_rev-vdW-DF2": {"bonded": "C to 3 Rh", "bonds_to_the_slab_Å": {"C1–Rh(s)": [1.98, 1.98, 1.98]}, "own_bonds_Å": {"C1–F2": 1.33}, "bader_charge_e": -0.3, "bader_charges_e": {"C1": 0.32, "F2": -0.62}, "work_function_eV": {"clean": 5.43, "with_it": 5.53}, "d_band_centre_of_the_bonded_atoms_when_clean_eV": -1.77, "largest_move_of_a_slab_atom_Å": 0.1, "wavenumbers_cm-1": "156 156 369 478 480 1116", "poses_and_their_eV_above_it_on_the_structures_mesh": [["C to 3 Rh", 0.0], ["C to 3 Rh", 0.11]], "structure_Å": "C1 0.00 0.00 1.24; F2 0.00 0.00 2.57; Rh(s) -1.39 -0.79 0.08; Rh(s) 1.39 -0.80 0.09; Rh(s) -0.01 1.60 0.08"}, "run_times": ["a search for a fragment's poses with the learned potential PET-MAD (66 atoms): 102 s on 16 vCPUs (AMD EPYC).", "relaxations with a learned potential, and not DFT (66 atoms): 3 s on one shared H100.", "rev-vdW-DF2 relaxation of a slab, 3 runs (64 to 66 atoms): 27 to 58 s each on 16 vCPUs (AMD EPYC, Intel Xeon).", "rev-vdW-DF2 single point on a slab, with a search for lower electronic states, 3 runs (64 to 66 atoms): 21 to 254 s each on 16 vCPUs (AMD EPYC).", "r²SCAN+rVV10 single point on a slab, with a search for lower electronic states, 2 runs (64 to 66 atoms): 103 to 142 s each on 16 vCPUs (AMD EPYC).", "optB88-vdW single point on a slab, with a search for lower electronic states, 2 runs (64 to 66 atoms): 43 to 54 s each on 16 vCPUs (AMD EPYC).", "RPBE single point on a slab, with a search for lower electronic states, 2 runs (64 to 66 atoms): 26 to 43 s each on 16 vCPUs (AMD EPYC).", "rev-vdW-DF2 force constants of an adsorbate by finite differences in the DFT code (66 atoms): 572 s on 16 vCPUs (Intel Xeon)."]}